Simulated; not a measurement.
{"formula": "ScSb", "space_group": "Fm-3m", "property": "electron–phonon coupling and superconductivity", "method": {"name": "Harmonic phonons and their coupling to the electrons by linear response in r²SCAN, without spin–orbit coupling, and then the isotropic Eliashberg equations, with an assumed μ* of 0.13, the conventional value (arXiv:cond-mat/9604124), which we take at the phonons' root mean square energy", "program": "dft", "known_error": "In our tests on 39 superconductors it gave 0.3 to 5.5 times the measured transition temperature, and typically 1.3 times, on 20 its λ was typically 1.5 times the value inferred from experiment, and a few metals that hardly superconduct, or don't, got transitions of up to 12 K."}, "notes": ["The mesh of phonons stands for a supercell 17 Å wide. The electrons' smearing of 0.4 eV, with which the phonons were calculated, can hide a weak charge-density wave. For the sums over the Fermi surface, the phonons and their coupling were interpolated onto a much denser mesh.", "A transition temperature of zero means that none was found down to 0.1 K."], "values": {"electron_phonon_coupling_lambda": 0.1, "lambda_by_the_element_that_moves": {"Sc": 0.06, "Sb": 0.04}, "three_lowest_branches_share_of_lambda_percent": 32, "most_strongly_coupled_share_of_the_zone_that_gives_half_of_lambda_percent": 8, "superconducting_temperature_K": 0.0, "superconducting_temperature_at_other_mu_star_K": {"0.10": 0, "0.16": 0}, "superconducting_temperature_anisotropic_K": 0.0, "sommerfeld_coefficient_with_phonon_enhancement_mJ_per_K2_per_mol_of_formula_units": 0.74, "states_of_both_spins_at_fermi_level_per_eV_per_atom": 0.14, "plasma_energy_eV": 2.6, "root_mean_square_fermi_speed_1e6_m_per_s": 0.69, "coupling_weighted_logarithmic_mean_phonon_energy_meV": 18, "coupling_weighted_root_mean_square_phonon_energy_meV": 22, "lambda_times_mean_square_phonon_energy_meV2": 46, "phonon_energy_below_which_half_of_lambda_lies_meV": 25, "highest_phonon_energy_meV": 30}, "structure": {"cell": {"a": 5.859}, "sites": [["Sc", "4a", 0, 0, 0], ["Sb", "4b", 0.5, 0.5, 0.5]], "relaxed_in": "r²SCAN+rVV10", "starting_structure": "a measured one from the Crystallography Open Database"}, "ground_state": {"method": "r²SCAN+rVV10", "program": "dft", "energy_above_hull_meV_per_atom": 0, "magnetic_order": "none"}, "notes_on_the_results": {"notes": ["The values aren't for the structure given, but for the one to which it relaxes again in r²SCAN without dispersion forces, where its volume is 1.2% larger.", "With an eighth of the points on the mesh for the Fermi surface, λ comes out 1% higher. The full mesh's density of states is within 3% of the converged one. The phonons' own mesh wasn't refined."]}, "run_times": {"this_property": ["r²SCAN single point (2 atoms, 6×6×6 k-mesh): 2 s on 4 vCPUs (AMD EPYC).", "r²SCAN relaxation, 2 runs (2 atoms): 5 s (12×12×12 k-mesh, 4 steps) and 6 s (16×16×16 k-mesh, 2 steps) on 4 vCPUs (AMD EPYC).", "r²SCAN DFPT electron–phonon coupling with its ground state, Boltzmann resistivity and Eliashberg equations (2 atoms, 12×12×12 k-mesh, 4×4×4 q-mesh, 28×28×28 fine k- and q-mesh): 92 s on 16 vCPUs (AMD EPYC).", "Together these used 25 vCPU-minutes."]}}